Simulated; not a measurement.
{"formula": "Li3CuNp2Se6", "space_group": "C2/m", "property": "refractive index and optical absorption", "method": {"name": "r²SCAN by independent particles, moved to HSE06's gap, without excitons, local fields, phonons or spin–orbit coupling", "program": "dft", "known_error": "We have no test on magnets, and in our tests on 54 other crystals with direct gaps over 1.2 eV, it missed the refractive index measured below the gap by 3% on average."}, "notes": ["Spin–orbit coupling, which is left out, splits a partly filled f shell, and may change the gap and this spectrum markedly.", "The onsets share the error of HSE06's gap. We have no test on such magnets, and in our tests on four magnetic dioxides of actinides HSE06 missed the measured gap by 0.3 eV on average.", "The remaining notes are on the crystal's structure and ground state.", "A partly filled 5f shell has several states in r²SCAN, and a calculation can end in one that is up to 0.1 eV per atom above the lowest, with another gap and another ranking of the magnetic orders.", "The ground state's moments on neptunium are the spins alone, without the orbital moments that spin–orbit coupling brings. The real moments on neptunium, and their order, may be quite different, or they may vanish.", "r²SCAN puts the filled 5f levels of neptunium too high and the empty ones too low, so the real gap may be much wider than r²SCAN's.", "r²SCAN can choose the wrong magnetic order, or give one to a crystal that really has none."], "caution": "Some of these results are doubtful; see the notes after them.", "structure": {"cell": {"a": 6.896, "b": 11.956, "c": 6.861, "beta": 109.52}, "sites": [["Li", "2a", 0, 0, 0], ["Li", "4g", 0, 0.3326, 0], ["Cu", "2d", 0, 0.5, 0.5], ["Np", "4h", 0, 0.1666, 0.5], ["Se", "4i", 0.2549, 0, 0.7493], ["Se", "8j", 0.2469, 0.3359, 0.7493]], "relaxed_in": "r²SCAN", "starting_structure": "a calculated one from the Alexandria database"}, "values": {"refractive_index_at_long_wavelengths": 2.86, "electronic_permittivity": 8.17, "refractive_index_at_589_nm": 1.91, "refractive_index_at_589_nm_by_polarisation": {"along b": 1.56, "at 6° from a": 1.66, "nearly perpendicular to the ab plane": 2.47}, "birefringence_at_long_wavelengths": 0.38, "birefringence_at_589_nm": 0.913, "abbe_number": null, "onset_of_direct_absorption_at_1_per_μm_eV": 1.58, "onset_above_band_gap_eV": 0.04, "onset_of_direct_absorption_at_10_per_μm_eV": 1.65, "direct_absorption_at_589_nm_per_μm": 11, "efficiency_of_an_ideal_solar_cell_0.5_μm_thick_by_direct_absorption_percent": 29.1}, "ground_state": {"method": "r²SCAN", "program": "dft", "energy_above_hull_meV_per_atom": 59, "magnetic_order": "antiferromagnetic"}, "notes_on_the_results": {"notes": ["Every transition is moved up by 0.91 eV, which makes the least direct gap 1.57 eV, as in HSE06. The band gap in HSE06 is 1.54 eV, and without phonons nothing is absorbed between the two.", "The transition across r²SCAN's least direct gap is weak: its Kane energy 2|p|²/m is 0.01 eV, as a mean over polarisations. That is summed over the 2 transitions within about 0.03 eV of the lowest. The first transition at that point whose mean Kane energy is 1 eV or more lies 2.35 eV higher. But absorption is strong just above that gap, so the transition across the least direct gap doesn't describe the edge.", "Up to 9 eV, the mean ε₂, smoothed by 0.1 eV, has 5 peaks, of which the lowest in energy and the most prominent are 9.4 at 1.8 eV, 6.9 at 4.3 eV, 6.7 at 5.4 eV and 9.2 at 8.1 eV.", "Light of 589 nm lies above the direct gap, so the index there is the real part of a complex one, which we haven't tested and which can change fast with the wavelength. The mean index doesn't rise from 656 nm to 486, where it is 2.96 and 2.92, so it has no Abbe number.", "Sunlight (AM1.5G) offers 27.7 mA/cm² above the band gap of 1.54 eV, of which a film 500 nm thick on a mirror, with no reflection at its front, absorbs 25.5. With only the radiative loss of a perfect absorber with that gap, a film's efficiency would be 29.1%. That is as uncertain as the absorption near the edge.", "The shift exceeds the gap that it corrects, so the strength of the absorption near the edge is uncertain. Where that absorption is strong, the index is uncertain too, even at long wavelengths. In a magnet one shift for all transitions is crude, and those within an ion's own shell, which colour many such crystals, are missing. With Np, spin–orbit coupling could lower the edge by anything from almost nothing to about 1.2 eV, and no value from this spectrum is corrected for that. If p, d or f levels of Np form a band edge, spin–orbit coupling mixes them, which can brighten a weak or forbidden transition, though not one that parity forbids. r²SCAN misplaces the f levels of Np, so the transitions from or to them are unreliable."]}, "run_times": {"this_property": ["HSE06 single point with band energies, 2 runs (24 atoms, 18 k-points, bands at 8 k-points, spin-polarised): 7.9 to 13 min each on 32 vCPUs (Intel Xeon).", "PBEsol+U single point, with its SCF unconverged (24 atoms, 9 k-points, spin-polarised): 86 s on 4 vCPUs (Intel Xeon).", "PBEsol+U single point, 2 runs (24 atoms, 9 k-points, spin-polarised): 36 s to 6.3 min each on 4 vCPUs (Intel Xeon).", "PBEsol+U search for the lowest filling of the orbitals (24 atoms, 9 k-points, spin-polarised, light settings): 7.7 min on 4 vCPUs (Intel Xeon).", "r²SCAN single point with independent-particle optics, 2 runs (24 atoms, 80 k-points, spin-polarised): 10 min (1 k-point for the optics, 83 empty bands) and 2.1 h (148 empty bands, k·p interpolation between the k-points) on 16 vCPUs (Intel Xeon).", "Together these used 48 vCPU-hours."]}}